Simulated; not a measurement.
{"formula": "C30H26Cu3N4O10", "space_group": "P-1", "property": "magnetic ground state among collinear orders", "method": {"name": "r²SCAN+rVV10", "program": "dft", "known_error": "On insulators without a U in our tests, it told rightly whether a magnet has a net moment or is an antiferromagnet in 124 of 135, missed measured ordered moments by 0.4 μB on average, and gave an order to 9 of 22 that really have none. Its competing phases and elements may have used any of our builds. Put on one zero, their energies agreed within 0.13 meV per atom in nine of ten, but about one magnetic run in fifty ended in another state."}, "notes": ["The moments are spins alone, and a site's is that within a sphere whose radius is about 0.4 of its atom's shortest bond.", "A label such as N1 counts that element's sites, in the structure's order.", "r²SCAN binds monovalent Cu in oxides too weakly against divalent Cu and the metal, by about 0.1 eV for each Cu atom in our test against measurement. So it makes Cu₂O unstable against CuO and Cu, though the real one is stable.", "Without a U, the gap in r²SCAN+rVV10 of a compound with moments on an open d shell can be several times too narrow."], "caution": "Some of these results are doubtful; see the notes after them.", "structure": {"cell": {"a": 7.756, "b": 10.124, "c": 10.158, "alpha": 112.21, "beta": 94.37, "gamma": 106.36}, "sites": [["N", "2i", 0.155, 0.1543, 0.1969], ["N", "2i", 0.3031, 0.1283, 0.2542], ["H", "2i", 0.1066, 0.5517, 0.4133], ["H", "2i", 0.0596, 0.8355, 0.3142], ["H", "2i", 0.0715, 0.3195, 0.9176], ["H", "2i", 0.1425, 0.9982, 0.698], ["H", "2i", 0.1658, 0.3739, 0.6088], ["H", "2i", 0.2494, 0.3725, 0.3553], ["H", "2i", 0.2971, 0.3673, 0.8845], ["H", "2i", 0.2646, 0.2298, 0.4613], ["H", "2i", 0.3157, 0.1593, 0.9313], ["H", "2i", 0.2619, 0.3793, 0.0591], ["H", "2i", 0.2797, 0.7235, 0.1817], ["H", "2i", 0.4504, 0.5568, 0.7937], ["H", "2i", 0.4451, 0.2771, 0.6791], ["Cu", "1a", 0, 0, 0], ["Cu", "2i", 0.4024, 0.9902, 0.1224], ["C", "2i", 0.0127, 0.6688, 0.7658], ["C", "2i", 0.0142, 0.5251, 0.6703], ["C", "2i", 0.1394, 0.2872, 0.2641], ["C", "2i", 0.1667, 0.7648, 0.8781], ["C", "2i", 0.1683, 0.4853, 0.6817], ["C", "2i", 0.1777, 0.8293, 0.3727], ["C", "2i", 0.2081, 0.3142, 0.942], ["C", "2i", 0.2047, 0.8855, 0.5218], ["C", "2i", 0.3031, 0.7683, 0.2993], ["C", "2i", 0.3272, 0.7255, 0.8865], ["C", "2i", 0.3267, 0.5862, 0.7871], ["C", "2i", 0.3538, 0.181, 0.3954], ["C", "2i", 0.3611, 0.8857, 0.605], ["C", "2i", 0.455, 0.7662, 0.3762], ["C", "2i", 0.4874, 0.824, 0.5302], ["O", "2i", 0.0861, 0.9446, 0.5942], ["O", "2i", 0.1742, 0.8962, 0.9812], ["O", "2i", 0.1935, 0.1596, 0.8974], ["O", "2i", 0.3774, 0.9461, 0.7447], ["O", "2i", 0.4723, 0.8293, 0.989]], "relaxed_in": "r²SCAN+rVV10", "starting_structure": "a measured one from the Crystallography Open Database"}, "values": {"magnetic_order": "ferrimagnetic", "kind_of_order_is_decided_in_this_method": false, "net_moment_μB_per_formula_unit": 1.0, "magnetisation_T": 0.017, "site_moments_μB": {"N1": -0.05, "N2": 0.05, "Cu1": -0.64, "Cu2": 0.64, "O4": 0.07, "O5": 0.05}, "list_of_orders": [{"order": "spins opposed in all of the Cu2–Cu2 pairs at 3.04 Å, all of the Cu1–Cu2 pairs at 3.31 Å, all of the Cu2–Cu2 pairs at 7.63 Å and none of the Cu1–Cu2 pairs at 9.19 Å", "energy_meV_per_magnetic_atom": -19.6}, {"order": "spins opposed in all of the Cu2–Cu2 pairs at 3.04 Å, all of the Cu1–Cu2 pairs at 3.31 Å, none of the Cu2–Cu2 pairs at 7.63 Å and all of the Cu1–Cu2 pairs at 9.19 Å", "energy_meV_per_magnetic_atom": -19.5}, {"order": "spins opposed in all of the Cu2–Cu2 pairs at 3.04 Å, all of the Cu1–Cu2 pairs at 3.31 Å, all of the Cu2–Cu2 pairs at 7.63 Å and all of the Cu1–Cu2 pairs at 9.19 Å", "energy_meV_per_magnetic_atom": -19.5}, {"order": "the ground state's order (spins opposed in none of the Cu2–Cu2 pairs at 3.04 Å, all of the Cu1–Cu2 pairs at 3.31 Å, none of the Cu2–Cu2 pairs at 7.63 Å and all of the Cu1–Cu2 pairs at 9.19 Å)", "energy_meV_per_magnetic_atom": -19.3}, {"order": "parallel spins", "energy_meV_per_magnetic_atom": 0}]}, "ground_state": {"method": "r²SCAN+rVV10", "program": "dft", "energy_above_hull_meV_per_atom": 274}, "notes_on_the_results": {"notes": ["By their coarse meshes of k-points, the list's energies can be several meV off.", "Its volume ends 6% smaller than in the measured structure from which it began. The calculation leaves out thermal and zero-point expansion.", "The magnetic order is undecided, since the lowest states are too close to rank with confidence. One of them has opposed spins and no net moment, and the values are for another. Spins are parallel out to 3.05 Å, and opposed in all of the Cu1–Cu2 pairs at 3.31 Å.", "No state is clearly lower than this one, of those found from 18 collinear starts. The list's distances and energies, per Cu, are from rougher runs with fewer k-points, on the structure relaxed from parallel spins. With the two compared states relaxed and with the full k-points, this state lies 21 meV per Cu below parallel spins. The list leaves out further states, from −19.5 up."]}}